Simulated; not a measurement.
{"formula": "K2PdF6", "space_group": "P-3m1", "property": "shifts of the vibrations at Γ with pressure", "method": {"name": "harmonic modes at Γ, from force constants by perturbation theory in r²SCAN, in cells with 2% less and more volume, with the shape and atoms relaxed", "program": "The DFT code, with our own scripts for the modes and their slopes", "known_error": "In our tests on 14 insulators without moments, half of 62 measured slopes, all under 10 cm⁻¹ per GPa, were met within 0.4, and nine in ten within 1.1."}, "notes": ["A Grüneisen parameter is −d ln ν/d ln V, and a slope is that times the frequency over the bulk modulus, both at zero pressure and 0 K.", "In our tests, two codes' Grüneisen parameters differed by up to 0.15 for lines above 170 cm⁻¹, and mostly by up to 0.4 for those from 90 to 150, and none under 90 was compared. For a line near 90 cm⁻¹ that pressure softens fast, they were −5.9 and −4.4.", "Polar modes are taken at their transverse frequencies.", "The remaining notes are on the crystal's structure and ground state.", "In our tests on compounds of Rh, Ir, Pd, Pt or Au with oxygen or a halogen, the gap in r²SCAN was typically 30 to 50% narrower than HSE06's, which may itself be too wide."], "caution": "The crystal's structure or ground state is in some doubt; see the notes after the results.", "structure": {"cell": {"a": 5.709, "c": 4.616}, "sites": [["K", "2d", "1/3", "2/3", 0.2835], ["Pd", "1a", 0, 0, 0], ["F", "6i", 0.1627, 0.8373, 0.7736]], "relaxed_in": "r²SCAN", "starting_structure": "a calculated one from the Materials Project"}, "values": {"highest_mode_slope_cm-1_per_GPa": 6.0, "highest_mode_gruneisen_parameter": 0.33, "least_gruneisen_parameter_of_modes_from_50_cm-1": 0.18, "modes": [{"frequency_cm-1": 71, "symmetry": "A2g", "allowed_in": "neither Raman nor infrared", "gruneisen_parameter": 3.4, "slope_cm-1_per_GPa": 7.5, "kinetic_energy_and_motion": "F 100%; turns PdF₆ groups"}, {"frequency_cm-1": 91, "symmetry": "Eg", "allowed_in": "Raman", "gruneisen_parameter": 2.8, "slope_cm-1_per_GPa": 7.8, "kinetic_energy_and_motion": "F 99%; turns PdF₆ groups"}, {"frequency_cm-1": 101, "symmetry": "A2u", "allowed_in": "infrared", "gruneisen_parameter": 5.1, "slope_cm-1_per_GPa": 16.0, "kinetic_energy_and_motion": "K 74%"}, {"frequency_cm-1": 108, "symmetry": "A1g", "allowed_in": "Raman", "gruneisen_parameter": 3.4, "slope_cm-1_per_GPa": 11.4, "kinetic_energy_and_motion": "K 100%"}, {"frequency_cm-1": 123, "symmetry": "Eu", "allowed_in": "infrared", "gruneisen_parameter": 2.8, "slope_cm-1_per_GPa": 10.8, "kinetic_energy_and_motion": "K 74%"}, {"frequency_cm-1": 129, "symmetry": "Eg", "allowed_in": "Raman", "gruneisen_parameter": 2.2, "slope_cm-1_per_GPa": 8.7, "kinetic_energy_and_motion": "K 99%"}, {"frequency_cm-1": 232, "symmetry": "Eg", "allowed_in": "Raman", "gruneisen_parameter": 0.58, "slope_cm-1_per_GPa": 4.2, "kinetic_energy_and_motion": "F 100%; bends PdF₆ groups"}, {"frequency_cm-1": 242, "symmetry": "Eu", "allowed_in": "infrared", "gruneisen_parameter": 0.77, "slope_cm-1_per_GPa": 5.8, "kinetic_energy_and_motion": "F 100%; bends PdF₆ groups"}, {"frequency_cm-1": 248, "symmetry": "A1g", "allowed_in": "Raman", "gruneisen_parameter": 0.85, "slope_cm-1_per_GPa": 6.5, "kinetic_energy_and_motion": "F 100%; bends PdF₆ groups"}, {"frequency_cm-1": 251, "symmetry": "A1u", "allowed_in": "neither Raman nor infrared", "gruneisen_parameter": 0.61, "slope_cm-1_per_GPa": 4.7, "kinetic_energy_and_motion": "F 100%; bends PdF₆ groups"}, {"frequency_cm-1": 268, "symmetry": "A2u", "allowed_in": "infrared", "gruneisen_parameter": 0.18, "slope_cm-1_per_GPa": 1.5, "kinetic_energy_and_motion": "F 78%, Pd 22%; bends PdF₆ groups"}, {"frequency_cm-1": 291, "symmetry": "Eu", "allowed_in": "infrared", "gruneisen_parameter": 0.33, "slope_cm-1_per_GPa": 3.0, "kinetic_energy_and_motion": "F 81%, Pd 19%; bends PdF₆ groups"}, {"frequency_cm-1": 538, "symmetry": "Eg", "allowed_in": "Raman", "gruneisen_parameter": 0.34, "slope_cm-1_per_GPa": 5.6, "kinetic_energy_and_motion": "F 100%; stretches Pd–F antisymmetrically"}, {"frequency_cm-1": 567, "symmetry": "A1g", "allowed_in": "Raman", "gruneisen_parameter": 0.36, "slope_cm-1_per_GPa": 6.3, "kinetic_energy_and_motion": "F 100%; stretches Pd–F symmetrically"}, {"frequency_cm-1": 587, "symmetry": "Eu", "allowed_in": "infrared", "gruneisen_parameter": 0.3, "slope_cm-1_per_GPa": 5.5, "kinetic_energy_and_motion": "F 67%, Pd 33%; stretches Pd–F antisymmetrically"}, {"frequency_cm-1": 591, "symmetry": "A2u", "allowed_in": "infrared", "gruneisen_parameter": 0.33, "slope_cm-1_per_GPa": 6.0, "kinetic_energy_and_motion": "F 72%, Pd 28%; stretches Pd–F antisymmetrically"}], "bulk_modulus_GPa": 32, "percent_change_of_axes_for_1_percent_of_volume": {"a": 0.26, "c": 0.47}}, "ground_state": {"method": "r²SCAN", "program": "dft", "energy_above_hull_meV_per_atom": 0, "magnetic_order": "none"}, "notes_on_the_results": {"notes": ["A separate calculation of its harmonic spectrum, by frozen waves, found no imaginary mode at its own wavevectors.", "The remaining notes are on the crystal's structure and ground state.", "Learned potentials relaxed some other structures of this formula and put them higher, and DFT didn't calculate them, so one may still be lower."]}, "run_times": {"this_property": ["r²SCAN relaxation in a fixed cell, 5 runs (9 atoms, 384 k-points): from 6 s (1 step) to 12 s (4 steps) on 16 vCPUs (AMD EPYC), summing to 41 s.", "r²SCAN DFPT Γ-point phonons with their ground state, 3 runs (9 atoms, 150 k-points): 14 to 33 s each on 16 vCPUs (Intel Xeon), summing to 68 s.", "Together these used 29 vCPU-minutes."]}}